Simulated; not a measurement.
{"film": "amorphous Ge₂As₃Se₅", "guest": "Zr", "method": "Plane-wave PAW DFT in our DFT code, at Γ, in fixed periodic cells with one added atom of the guest. Many starts were proposed by a learned potential, and r²SCAN found every structure here, with a cutoff of 330 eV, coarse grids and a held total spin. Energies are single points at those structures, with a free spin and the program's search for lower electronic states, in r²SCAN, r²SCAN+rVV10 and PBEsol at 570 eV, and in HSE06 and DD-PBE0 at 510 eV. (The cutoffs are smooth, and the program's warnings quote their upper ends, 10% higher.) Another method may prefer another site, spin or path than r²SCAN's. DD-PBE0 is PBE0 with 1/ε∞ of exact exchange, here 0.14. A full shell with a wide gap was tested for a magnetic state only in r²SCAN. There is no spin–orbit coupling, and no thermal or zero-point term. A cell's highest filled and lowest empty Kohn–Sham levels are given where they lie at the guest, shifted for its images, which can put them outside the gap.", "cells": "The film is modelled by 6 periodic cells, with no surface, which were chosen from 10 for a low energy and a wide gap. First a learned NEP potential quenched them from the melt at a median rate of about 0.5 K/ps under 0.3 GPa, and the learned PET-MAD-S 1.6 annealed those. r²SCAN, in an earlier build of our DFT code, then aged each by keeping whichever of over 100 local disturbances lowered it, and r²SCAN+rVV10 relaxed it to zero stress. This record uses 2 of them.", "check_against_measurements": "We found no measured energy of solution or charge level to check these against. In As₂Se₃, cells with Cu, Ag or Au are stablest at −1 at mid-gap, while tracers of all three drift as about +1 in the real glass. In HSE06, +1 lies under 0.1 eV higher (4% of the gap or less). The guest's Bader charge is nearly the same at both, so the glass holds the two further electrons. Ten ions' bonds in silica, two silicate glasses and As₂Se₃ were a mean of 3.7% from those in X-ray absorption, and mostly too long, which missed our mark of 3%. The measured ions have compensating charges nearby, which these lack, and six are in a glass of another composition.", "known_errors": "Cells scatter by a median 0.14 eV, and in 10 trials another seed's first search moved the stablest energy by a mean of 0.15 eV (each about 6% of a typical one), and at worst by 0.65 eV. In cells four times as large, 9 energies at charge +1 moved by a mean of 0.02 eV (about 1%), 16 at +2 by 0.10 eV (2%), and 10 at higher charges by 0.25 eV (5%), and at worst by 0.53 eV. About a tenth of charged sites have a potential that is centred away from the guest, and can be further off. VASP's r²SCAN, at the same structures, differed from 21 energies of solution by a mean of 0.04 eV (1.5%). A search twice as hard found a site over 0.1 eV lower for 16 of 81 charges, and ended that much higher for 3. Real films have rarer and deeper sites, and other defects, than a few small cells do, and their density may differ.", "film_alone": {"atoms_in_a_cell": {"As": 30, "Ge": 20, "Se": 50}, "density_g_per_cm3": 4.48, "r²SCAN_permittivity_at_Γ_as_a_median_of_three_cells": {"static": 9.21, "optical": 6.99}, "gap_at_Γ_eV": {"r²SCAN": 1.32, "r²SCAN+rVV10": 1.31, "PBEsol": 1.06, "HSE06": 1.78, "DD-PBE0": 1.85}, "flaws_summed_over_these_cells": {"As with 4 bonds": 1, "Ge with 3 bonds": 2, "Ge with 2 bonds": 2, "Se with 3 bonds": 3, "Se with 1 bonds": 2}}, "definitions": "An energy of solution is that of moving one atom from its own crystal (hcp Zr, relaxed in each semilocal method on a dense mesh), or from the vacuum, to the lowest site found in a cell. Any electrons go to or from the middle of that method's gap. A real contact sets another Fermi level, and each eV higher adds the charge × 1 eV, so a negative energy needn't mean that the metal dissolves. A charge is the whole cell's, and needn't be the guest's oxidation state. Its images are corrected by Kumagai and Oba's scheme. Charges from 0 to +4 were tried. A learned potential relaxed over 100 starts in a cell, in its voids and its bonds, and at each charge r²SCAN relaxed the lowest few and some others. The guest replaces no atom, so a slow reaction with the film could end lower. A charge has values only if r²SCAN leaves no loose electron, hole or spin in the film in at least half of the cells, though the film's own bonds may take up or give a pair of electrons. A level under 0 or over the gap lies in a band. Two of the film's atoms count as bonded up to 0.33 Å over their covalent radii's sum, unless both are Si, Ge, B or P and they share two or more N, O or C neighbours. A bond is listed as broken or made only if their distance also changes by over 0.5 Å, and a metal's contacts with metals, Si or Ge aren't listed.", "stablest_charge_at_mid-gap": {"r²SCAN": "0", "r²SCAN+rVV10": "0", "PBEsol": "0", "HSE06": "0", "DD-PBE0": "0"}, "its_mean_energy_of_solution_eV": {"from_its_crystal": {"r²SCAN": -3.46, "r²SCAN+rVV10": -3.56, "PBEsol": -3.09}, "from_the_free_atom": {"r²SCAN": -9.13, "r²SCAN+rVV10": -9.51, "PBEsol": -9.88, "HSE06": -9.09, "DD-PBE0": -9.09}}, "references'_moments_μB": {"the_free_atom": 4.0}, "mean_charge_levels_over_the_valence_edge_eV": {"r²SCAN": {"+4/+1": -0.33, "+1/0": -0.02}, "r²SCAN+rVV10": {"+4/+1": -0.34, "+1/0": -0.02}, "PBEsol": {"+4/+2": -0.33, "+2/+1": -0.24, "+1/0": -0.05}, "HSE06": {"+4/+1": -0.04, "+1/0": 0.12}, "DD-PBE0": {"+4/+1": 0.01, "+1/0": 0.21}}, "methods_agree_on": {"the_stablest_charge": true, "the_sign_from_its_crystal": true, "the_sign_from_the_free_atom": true}, "by_charge": {"0": {"mean_from_its_crystal_eV": {"r²SCAN": -3.46, "r²SCAN+rVV10": -3.56, "PBEsol": -3.09}, "mean_from_the_free_atom_eV": {"r²SCAN": -9.13, "r²SCAN+rVV10": -9.51, "PBEsol": -9.88, "HSE06": -9.09, "DD-PBE0": -9.09}, "r²SCAN_lowest_sites": {"cell 1": {"from_its_crystal_eV": -3.11, "film's_bonds_changed": {"broken": {"As–Se": 2, "Ge–Se": 2}, "made": {"As–Ge": 1, "Ge–Se": 1}}, "neighbours_Å": "Se 2.58, Se 2.58, Se 2.67, Se 2.69, As 2.83, Ge 3.14, Se 3.16", "guest's_Bader_charge_e": 1.96, "cell's_moment_μB": 0, "atoms_within_3.6_Å_of_the_guest_xyz": "Se -1.78 1.86 -0.17; Se 0.88 0.36 -2.40; Se -1.49 -2.14 -0.56; Se 1.69 -1.67 1.26; As 2.26 1.57 0.69; Ge -1.04 1.73 -2.40; Se -0.80 -0.29 3.04; Ge -0.27 -2.98 1.22"}, "cell 2": {"from_its_crystal_eV": -3.82, "film's_bonds_changed": {"broken": {"As–Se": 8, "As–As": 1, "Ge–Se": 5, "Se–Se": 1}, "made": {"As–Se": 6, "As–As": 1, "As–Ge": 2, "Ge–Se": 3, "Se–Se": 1}}, "neighbours_Å": "Se 2.60, Se 2.66, Se 2.68, Se 2.70, Se 2.84, Se 2.87, Ge 2.89", "guest's_Bader_charge_e": 1.91, "cell's_moment_μB": 0, "atoms_within_3.6_Å_of_the_guest_xyz": "Se 2.07 0.22 1.57; Se -0.53 2.58 -0.33; Se 1.16 1.67 -1.74; Se -1.54 -0.93 -2.01; Se -1.96 0.09 2.05; Se 0.13 -2.65 1.10; Ge 1.61 -1.72 -1.68; Ge -0.53 0.79 -3.29"}}}, "+1": {"mean_from_its_crystal_eV": {"r²SCAN": -2.78, "r²SCAN+rVV10": -2.88, "PBEsol": -2.52}, "mean_from_the_free_atom_eV": {"r²SCAN": -8.45, "r²SCAN+rVV10": -8.84, "PBEsol": -9.31, "HSE06": -8.32, "DD-PBE0": -8.37}, "r²SCAN_lowest_sites": {"cell 1": {"from_its_crystal_eV": -2.67, "charge_correction_in_that_eV": 0.13, "film's_bonds_changed": {"broken": {"As–Se": 2, "Ge–Se": 2}, "made": {"As–Ge": 1, "Ge–Se": 1}}, "neighbours_Å": "Se 2.58, Se 2.59, Se 2.61, Se 2.64, As 2.98, Ge 3.14, Se 3.15, Ge 3.15", "guest's_Bader_charge_e": 1.96, "cell's_moment_μB": 1.0, "guest's_Hirshfeld_moment_μB": 0.05, "atoms_within_3.6_Å_of_the_guest_xyz": "Se 0.91 0.41 -2.38; Se -1.66 1.98 -0.11; Se -1.57 -2.01 -0.54; Se 1.68 -1.59 1.27; As 2.22 1.86 0.70; Ge -0.32 -2.87 1.23; Se -0.81 -0.18 3.04; Ge -1.00 1.82 -2.37"}, "cell 2": {"from_its_crystal_eV": -2.9, "charge_correction_in_that_eV": 0.11, "film's_bonds_changed": {"broken": {"As–Se": 8, "As–As": 1, "Ge–Se": 5, "Se–Se": 1}, "made": {"As–Se": 6, "As–As": 1, "As–Ge": 2, "Ge–Se": 3, "Se–Se": 1}}, "neighbours_Å": "Se 2.58, Se 2.65, Se 2.68, Se 2.74, Se 2.83, Se 2.87, Ge 2.91", "guest's_Bader_charge_e": 1.91, "cell's_moment_μB": 1.0, "guest's_Hirshfeld_moment_μB": 0.01, "atoms_within_3.6_Å_of_the_guest_xyz": "Se 2.10 0.21 1.48; Se -0.56 2.57 -0.37; Se 1.14 1.66 -1.78; Se -1.57 -0.90 -2.06; Se -1.97 0.07 2.03; Se 0.09 -2.66 1.08; Ge 1.55 -1.76 -1.73; Ge -0.53 0.81 -3.36"}}}, "+2": {"mean_from_its_crystal_eV": {"r²SCAN": -1.77, "r²SCAN+rVV10": -1.87, "PBEsol": -1.75}, "mean_from_the_free_atom_eV": {"r²SCAN": -7.44, "r²SCAN+rVV10": -7.83, "PBEsol": -8.54, "HSE06": -7.34, "DD-PBE0": -7.44}, "r²SCAN_lowest_sites": {"cell 1": {"from_its_crystal_eV": -1.76, "charge_correction_in_that_eV": 0.56, "film's_bonds_changed": {"broken": {"As–Se": 1, "Ge–Se": 2}, "made": {"As–Ge": 1, "As–Se": 1, "Ge–Se": 1}}, "neighbours_Å": "Se 2.52, Se 2.54, Se 2.61, Se 2.76, Se 3.02, Ge 3.14, Se 3.31", "guest's_Bader_charge_e": 1.94, "cell's_moment_μB": 0, "atoms_within_3.6_Å_of_the_guest_xyz": "Se 0.80 -0.83 2.25; Se -2.26 -1.15 0.04; Se 0.63 1.41 -2.10; Se -1.21 2.30 0.91; Se 1.05 -2.45 -1.41; Ge -1.31 -1.96 2.08; Se 3.30 0.18 -0.19; Ge -1.31 2.64 -1.55; As 1.18 2.96 1.37"}, "cell 2": {"from_its_crystal_eV": -1.78, "charge_correction_in_that_eV": 0.45, "film's_bonds_changed": {"broken": {"As–Se": 8, "As–As": 1, "Ge–Se": 5, "Se–Se": 1}, "made": {"As–Se": 6, "As–As": 1, "As–Ge": 2, "Ge–Se": 3, "Se–Se": 1}}, "neighbours_Å": "Se 2.56, Se 2.65, Se 2.69, Se 2.76, Se 2.82, Se 2.87, Ge 2.93", "guest's_Bader_charge_e": 1.91, "cell's_moment_μB": 0.0, "guest's_Hirshfeld_moment_μB": 0.01, "atoms_within_3.6_Å_of_the_guest_xyz": "Se 2.15 0.18 1.39; Se -0.57 2.56 -0.40; Se 1.13 1.65 -1.80; Se -1.59 -0.87 -2.08; Se -1.96 0.06 2.03; Se 0.06 -2.67 1.06; Ge 1.50 -1.80 -1.76; Ge -0.51 0.81 -3.40"}}}, "+4": {"mean_from_its_crystal_eV": {"r²SCAN": 0.2, "r²SCAN+rVV10": 0.08, "PBEsol": -0.03}, "mean_from_the_free_atom_eV": {"r²SCAN": -5.47, "r²SCAN+rVV10": -5.87, "PBEsol": -6.82, "HSE06": -5.52, "DD-PBE0": -5.62}, "r²SCAN_lowest_sites": {"cell 1": {"from_its_crystal_eV": 0.04, "charge_correction_in_that_eV": 1.92, "film's_bonds_changed": {"broken": {"Ge–Se": 3}, "made": {"As–Se": 1, "Ge–Se": 2}}, "neighbours_Å": "Se 2.65, Se 2.67, Se 2.71, Se 2.87, Se 2.89, Se 2.90, Se 2.97", "guest's_Bader_charge_e": 1.97, "cell's_moment_μB": 0, "atoms_within_3.6_Å_of_the_guest_xyz": "Se -1.13 0.24 2.38; Se 2.33 0.39 1.24; Se 0.24 2.70 0.04; Se -1.76 1.61 -1.59; Se 0.37 -1.28 -2.57; Se -2.51 -1.43 0.23; Se 0.89 -2.77 0.58"}, "cell 2": {"from_its_crystal_eV": 0.36, "charge_correction_in_that_eV": 2.16, "film's_bonds_changed": {"broken": {"As–As": 1, "Ge–Se": 2}, "made": {"As–Se": 1, "As–Ge": 1, "Ge–Se": 1}}, "neighbours_Å": "Se 2.49, Se 2.79, Se 2.86, Se 2.88, Ge 2.92, As 2.94, Se 3.03", "guest's_Bader_charge_e": 1.87, "cell's_moment_μB": 0, "atoms_within_3.6_Å_of_the_guest_xyz": "Se -0.94 2.30 -0.17; Se -1.92 -1.85 0.79; Se 1.42 1.00 -2.27; Se 1.17 -2.51 -0.81; Ge 2.69 0.95 0.60; As -1.47 -0.80 -2.42; Se 0.48 -0.80 2.88; As -1.90 -0.46 2.80; As -1.89 2.08 2.01"}}}}, "charges_with_no_value": {"+3": "In r²SCAN a hole lies in the film, or in a new bond between its anions, in most or all of the cells."}, "doubts": ["Some of these results are doubtful; see the notes after them."], "notes_on_the_results": {"doubts": ["No lower charge than the stablest was tried.", "At charge 0 in cell 1, the guest binds to or undoes a flaw of the cell's own (Se with 1 bonds), which may hold some of the charge, and may be rarer in a real film.", "At charge 0 in cell 2, the guest binds to or undoes a flaw of the cell's own (Ge with 3 bonds, Se with 1 bonds, Se with 3 bonds), which may hold some of the charge, and may be rarer in a real film.", "At charge 0 in cell 2, the film is close to its structure at another charge, which ends 0.31 eV lower in r²SCAN once the guest is taken out, and that gain isn't counted here either.", "At charge +1 in cell 1, the guest binds to or undoes a flaw of the cell's own (Ge with 2 bonds, Se with 1 bonds), which may hold some of the charge, and may be rarer in a real film.", "At charge +1 in cell 2, in r²SCAN, r²SCAN+rVV10, PBEsol and DD-PBE0, a hole lies in the film, or in a new bond between its anions.", "At charge +1 in cell 2, the guest binds to or undoes a flaw of the cell's own (Ge with 3 bonds, Se with 1 bonds, Se with 3 bonds), which may hold some of the charge, and may be rarer in a real film.", "At charge +1 in cell 2, the film is close to its structure at another charge, which ends 0.31 eV lower in r²SCAN once the guest is taken out, and that gain isn't counted here either.", "At charge +2 in cell 1, the guest binds to or undoes a flaw of the cell's own (As with 4 bonds, Ge with 2 bonds, Se with 1 bonds), which may hold some of the charge, and may be rarer in a real film.", "At charge +2 in cell 2, in r²SCAN, r²SCAN+rVV10, PBEsol, HSE06 and DD-PBE0, a hole lies in the film, or in a new bond between its anions.", "At charge +2 in cell 2, the state in r²SCAN, r²SCAN+rVV10, PBEsol, HSE06 and DD-PBE0 has a moment of about 0 μB, but the structure was found with 2.", "At charge +2 in cell 2, the guest binds to or undoes a flaw of the cell's own (Ge with 3 bonds, Se with 1 bonds, Se with 3 bonds), which may hold some of the charge, and may be rarer in a real film.", "At charge +2 in cell 2, the film ends 0.31 eV lower in r²SCAN once the guest is taken out again, and that gain isn't counted.", "At charge +4 in cell 1, the guest binds to or undoes a flaw of the cell's own (Ge with 2 bonds, Se with 1 bonds, Se with 3 bonds), which may hold some of the charge, and may be rarer in a real film.", "At charge +4 in cell 2, the guest binds to or undoes a flaw of the cell's own (Ge with 3 bonds, Se with 1 bonds, Se with 3 bonds), which may hold some of the charge, and may be rarer in a real film."]}, "run_times": ["the guest's starting places, by geometry alone, 2 runs: 10 to 13 s each on 4 vCPUs (AMD EPYC 9755).", "relaxations with a learned potential, and not DFT, 20 runs (101 atoms): 4 to 21 s each on one shared H100.", "relaxations at each charge, in r²SCAN at the searches' cutoff, in our DFT code, 2 runs (101 atoms): 292 to 302 s each on one H100.", "single points in r²SCAN, then r²SCAN+rVV10, then PBEsol, with the search for lower states, in our DFT code, 10 runs (100 to 101 atoms): 223 to 1,134 s each on 8 vCPUs (AMD EPYC, AMD EPYC 9755, Intel Xeon).", "single points in HSE06, then DD-PBE0, with the search for lower states, in our DFT code, 2 runs (100 atoms): 1,172 to 3,849 s each on 16 vCPUs (AMD EPYC, Intel Xeon).", "single points in HSE06, then DD-PBE0, with the search for lower states, in our DFT code, 8 runs (101 atoms): 40 to 58 s each on one H100.", "relaxations of the film with the guest taken out, in r²SCAN at the searches' cutoff, in our DFT code, 2 runs (100 atoms): 2,080 to 2,610 s each on 4 vCPUs (AMD EPYC 9755).", "single points in r²SCAN, with the search for lower states, in our DFT code, 2 runs (100 atoms): 307 to 485 s each on 8 vCPUs (AMD EPYC 9755).", "relaxations at each charge, in r²SCAN at the searches' cutoff, in our DFT code (101 atoms): 2,604 s on 4 vCPUs (AMD EPYC 9755).", "the free atom in r²SCAN, in our DFT code (1 atoms): 1,480 s on 8 vCPUs (AMD EPYC 9755).", "the free atom in r²SCAN+rVV10, in our DFT code (1 atoms): 1,393 s on 8 vCPUs (AMD EPYC 9755).", "the free atom in PBEsol, in our DFT code (1 atoms): 1,204 s on 8 vCPUs (AMD EPYC 9755).", "the free atom in HSE06, in our DFT code (1 atoms): 2,988 s on 8 vCPUs (AMD EPYC 9755).", "the free atom in DD-PBE0, in our DFT code (1 atoms): 2,274 s on 8 vCPUs (AMD EPYC 9755).", "the guest's own crystal, relaxed in r²SCAN, in our DFT code (2 atoms): 22 s on 8 vCPUs (AMD EPYC 9755).", "the guest's own crystal, relaxed in r²SCAN+rVV10, in our DFT code (2 atoms): 23 s on 8 vCPUs (AMD EPYC 9755).", "the guest's own crystal, relaxed in PBEsol, in our DFT code (2 atoms): 19 s on 8 vCPUs (AMD EPYC 9755)."]}